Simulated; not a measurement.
{"formula": "YCo2Al3", "space_group": "Cmcm", "property": "plasma frequency and Fermi velocity", "method": {"name": "r²SCAN", "program": "The DFT code and BoltzTraP2 26.3.1", "known_error": "In our tests on 28 metals, its plasma frequencies missed the measured ones by 13% in the median and were mostly too high, most of all in the magnets Fe and FeSn, at 1.7 and 2.6 times the measured."}, "notes": ["BoltzTraP2 interpolated the bands from 200 irreducible k-points. The sums over the Fermi surface are at 300 K, without spin–orbit coupling. The plasma frequency is Drude's, unscreened. All electrons are taken to have one mean free path λ, which isn't calculated. Correlations that make electrons heavier are left out.", "These are the figures of the magnetic order that is given, and can change much with that order.", "The remaining notes are on the crystal's structure and ground state.", "r²SCAN puts the magnetic metals Cr, Fe and Co too low in energy beside many of their compounds, so one that has been made can seem unstable, most of all where that element is among its competing phases."], "caution": "The crystal's structure or ground state is in some doubt; see the notes after the results.", "structure": {"cell": {"a": 9.31, "b": 7.757, "c": 5.237}, "sites": [["Y", "4c", 0, 0.1435, 0.25], ["Co", "8e", 0.2851, 0, 0], ["Al", "4c", 0, 0.5314, 0.25], ["Al", "8g", 0.1882, 0.7761, 0.25]], "relaxed_in": "r²SCAN", "starting_structure": "a calculated one from the Alexandria database"}, "values": {"plasma_frequency_eV": 2.89, "rms_fermi_velocity_1e5_m_per_s": 2.89, "resistivity_times_mean_free_path_1e-16_ohm_m2": 18.2, "lowest_plasma_frequency_eV": 2.87, "highest_plasma_frequency_eV": 2.91, "resistivity_times_mean_free_path_along_best_axis_1e-16_ohm_m2": 16.2, "resistivity_times_mean_free_path_along_worst_axis_1e-16_ohm_m2": 20.2}, "ground_state": {"method": "r²SCAN", "program": "dft", "energy_above_hull_meV_per_atom": 82, "magnetic_order": "antiferromagnetic", "kind_of_order_is_decided_in_this_method": false}, "notes_on_the_results": {"notes": ["The plasma frequency is 2.91 eV along b, 2.88 along a and 2.87 along c, with a root mean square of 2.89. On their own k-mesh, these sums have 0.60 states per eV and atom at the Fermi level.", "The resistivity times λ is 16.2 × 10⁻¹⁶ Ω m² along b, 18.5 along c and 20.2 along a, with a harmonic mean of 18.2.", "The remaining notes are on the crystal's structure and ground state.", "Another structure of this formula, one built by analogy with a form of YNi₂Al₃, in space group P6/mmm, lies 25 meV per atom below the crystal.", "The magnetic order is undecided, since the lowest states are too close to rank with confidence. DFT often gives a metal weak moments that the real one lacks, so this one's may not be real."]}, "run_times": {"this_property": ["r²SCAN single point with band energies, 3 runs (12 atoms, 490 k-points, spin-polarised): from 37 s (bands at 80 k-points) to 1.9 min (bands at 200 k-points) on 16 vCPUs (Intel Xeon), summing to 3.5 min.", "BoltzTraP2, band interpolation and Boltzmann transport, 2 runs (12 atoms): 5 s (12 bands, 80 irreducible k-points) and 5 s (14 bands, 200 irreducible k-points) on 4 vCPUs (AMD EPYC).", "Together these used 57 vCPU-minutes."]}}